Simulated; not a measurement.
{"subject": "Diffusion of one W adatom on one layer of pseudomorphic Cu on Ir(111)", "series": ["Adatoms on one layer of pseudomorphic Cu on Ir(111), in which the adatom changes", "W adatoms on Ir(111), with a pseudomorphic cap beneath them, in which the cap changes"], "substrate": "The cell has Cu₁₆Ir₄₈ and one adatom, in 10.84 × 10.84 Å at 60°, and is 22.1 Å high. It was cut from the fcc crystal (a = 3.834 Å in r²SCAN+rVV10), with close-packed rows along x, and its lowest 32 atoms are held. The added element's arrangement is a chosen model, begun on the sites that continue the metal's own stacking, and wasn't compared with others, such as mixed, clustered or misfitted ones. The clean slab was relaxed in each semilocal method, also from one random shake, which found nothing lower by over 0.02 eV. The lowest site's slab was also relaxed without its adatom. That found nothing lower in r²SCAN+rVV10, PBEsol and RPBE. No other reconstruction was tried, whatever the real face does.", "method": {"r²SCAN+rVV10": "Plane-wave PAW in the DFT code, with a cutoff of 570 eV (the middle of a smooth one), 3 × 3 k-points centred on Γ, Gaussian smearing of 0.15 eV extrapolated to zero, and a dipole correction. Spin is collinear, with a free moment. Each site and saddle is converged to 0.03 eV/Å on DFT's own forces, and each saddle's DFT curvature along its path is negative or nearly zero, unless a doubt says otherwise. Forces had an SCF tolerance of 1e-6 eV an atom, which is looser than the default. Each energy had the default, and the program's search for lower electronic states.", "PBEsol": "Converged in the same way at its own lattice constant (-0.1%), with a cutoff of 420 eV. Its points began at r²SCAN+rVV10's, and it had no search of its own for other sites or paths.", "RPBE": "Converged in the same way at its own lattice constant (+1.4%), with a cutoff of 420 eV. It had a search of its own, from r²SCAN+rVV10's paths.", "search": "The learned potential PET-MAD-S v1.6.0, corrected to this case's 25 r²SCAN+rVV10 points, proposed the structures. From 6 unlike places it found 2 sites and traced 2 paths between sites, and 1 exchange with one surface atom, of which DFT followed the lowest if it came within about 0.6 eV of the hops. Every energy here is DFT's, but which sites a saddle joins, and the stability of each point in other directions, rest on that corrected potential.", "left_out": "The energies have no zero-point or thermal part, and no spin–orbit coupling. The cell is neutral, and the surface has no defects but those named."}, "known_errors": ["No measurement on a strained, capped, alloyed or partly covered metal was compared. Against 87 measured barriers on flat faces, mostly of metals, r²SCAN+rVV10's median error is 26% (0.08 eV), more often too high than too low, which misses our mark of 20%. Between cases that share an adatom or a substrate and differ by over 0.1 eV, it has the right order in 169 of 186 pairs, with a mean error of 47% of the mean difference. The measurements have errors too, and those of different laboratories sometimes differ severalfold. On the 67 that all three have, the median errors are 25% in r²SCAN+rVV10, 26% in PBEsol and 19% in RPBE.", "Against 26 measured adsorption energies of metal atoms, nearly all on metals, r²SCAN+rVV10's median error is 26% (0.53 eV; always guessing the measured median gives 15%), and it binds too strongly in 21. That misses our mark of 10%.", "A harder search from other starts, begun on another potential, was made for 24 random cases of this sort. It changed none of 31 barriers by over 0.03 eV, and 2 more had a value in only one of the searches. Rearranged structures are only met by chance, and it met one over 0.1 eV below the usual search's lowest in 1 of those cases. In one its lowest site was 1.6 eV (20%) higher.", "In 15 random cases on flat metals, two more layers with a finer k-mesh and more vacuum changed barriers by a mean of 0.01 eV (2% of their mean size) and at most 0.03 eV, and adsorption energies by a mean of 0.04 eV (1% or less of their mean size) and at most 0.14 eV. In 1 case the larger cell gave no barrier. In one more the two cells' lowest sites were unlike structures, 2.8 eV apart.", "In 11 random cases on flat metals, a wider cell changed barriers by a mean of 0.01 eV (3% of their mean size) and at most 0.07 eV, and adsorption energies by a mean of 0.04 eV (1% of their mean size) and at most 0.11 eV. In one more the two cells' lowest sites were unlike structures, 1.1 eV apart."], "meanings": "An adsorption energy is from the clean slab and the free atom, and is negative where the atom binds. A barrier for hopping is the highest saddle on the lowest route that was found from the adatom's lowest site to a copy of it, less that site's energy. A structure counts as rearranged, and not as a site, if an atom of the slab has left its place, or if the adatom lies over 2 Å below where it would touch the slab from above (by covalent radii). In an exchange the adatom takes a surface atom's place, and that atom becomes the adatom. Its barrier also counts from the lowest site.", "doubts": ["Some of these results are doubtful; see the notes after them."], "energies_eV": {"barrier for hopping, in the easiest direction": {"r²SCAN+rVV10": 1.784, "PBEsol": 2.062, "RPBE": 1.506}, "barrier for exchange with a surface atom": {"r²SCAN+rVV10": 0.192, "PBEsol": 0.181, "RPBE": 0.042}, "adsorption energy": {"r²SCAN+rVV10": -5.286, "PBEsol": -6.083, "RPBE": -4.368}, "energy after an exchange, from the adatom's lowest site": {"r²SCAN+rVV10": -1.66}, "adsorption energy in the rearranged structure": {"r²SCAN+rVV10": -6.946}}, "agreement_between_methods": ["The barrier for hopping spans 0.556 eV among these 3 methods, or 31% of their mean size.", "The adsorption energy spans 1.715 eV among these 3 methods, or 33% of their mean size.", "Of the easiest hop and exchange, exchange is lower in r²SCAN+rVV10, PBEsol and RPBE.", "They agree on the sign of each energy that more than one of them gives."], "routes_in_r²SCAN+rVV10": {"barrier for hopping, in the easiest direction": "Routes of this height span the whole plane. On the corrected potential one of them has 2 moves, of 2.1 and 2.1 Å, and advances by (2.7, 0.0) Å.", "barrier for exchange with a surface atom": "On the corrected potential the Cu atom that is pushed out ends 2.9 Å from where the adatom was."}, "sites_and_saddles_in_r²SCAN+rVV10": {"lowest site": {"nearest_neighbours_A": "1 Ir at 2.28, 3 Cu at 2.35", "height_over_the_clean_slab's_outermost_atom_A": 0.22, "most_displaced_atom_of_the_slab": "Cu, by 0.80 Å", "adatom's_Bader_charge_e": 0.78, "adatom's_Hirshfeld_moment_muB": 0.0, "change_in_the_work_function_eV": 0.05, "atoms_around_the_adatom_A": "W 0.00 0.00 0.00; Ir 0.00 0.00 -2.28; Cu 0.00 -2.35 -0.07; Cu -2.03 1.17 -0.07; Cu 2.03 1.17 -0.07; Cu 2.48 -1.43 -0.16; Cu 0.00 2.86 -0.16; Cu -2.48 -1.43 -0.16; Ir 2.72 0.00 -2.31; Ir 1.35 2.35 -2.31; Ir 1.36 -2.35 -2.31; Ir -1.36 2.36 -2.31; Ir -1.36 -2.35 -2.31; Ir -2.72 0.00 -2.31"}, "saddle of the hop": {"energy_over_the_lowest_site_eV": 1.784, "place": "0.3 Å from a bridge", "nearest_neighbours_A": "2 Cu at 2.39, 1 Cu at 2.59", "height_over_the_clean_slab's_outermost_atom_A": 1.72, "most_displaced_atom_of_the_slab": "Cu, by 0.28 Å", "adatom's_Bader_charge_e": 0.3, "adatom's_Hirshfeld_moment_muB": 3.16, "cell's_moment_muB": 3.18, "change_in_the_work_function_eV": -0.46, "adatom's_rough_share_of_the_motion_along_the_path": 0.7, "atoms_around_the_adatom_A": "W 0.00 0.00 0.00; Cu 1.04 -1.29 -1.72; Cu -0.60 1.54 -1.72; Cu -1.73 -1.00 -1.65; Cu 2.06 1.19 -1.63; Cu -0.46 -3.39 -1.70; Cu -3.16 1.30 -1.70; Ir 0.90 0.52 -3.80; Cu 0.90 3.68 -1.71; Cu 3.64 -1.06 -1.71"}, "saddle of the exchange": {"energy_over_the_lowest_site_eV": 0.192, "nearest_neighbours_A": "1 Ir at 2.28, 1 Cu at 2.37, 2 Cu at 2.39", "height_over_the_clean_slab's_outermost_atom_A": 0.18, "most_displaced_atom_of_the_slab": "Cu, by 1.28 Å, with its neighbours 2 Cu at 2.32, 1 W at 2.37 Å", "adatom's_Bader_charge_e": 0.8, "adatom's_Hirshfeld_moment_muB": 0.0, "change_in_the_work_function_eV": 0.04, "adatom's_rough_share_of_the_motion_along_the_path": 0.22, "atoms_around_the_adatom_A": "W 0.00 0.00 0.00; Ir 0.00 0.17 -2.28; Cu 0.00 -2.24 0.78; Cu -1.97 1.34 -0.02; Cu 1.97 1.34 -0.02; Cu 2.41 -1.27 -0.08; Cu -2.41 -1.27 -0.08; Cu 0.00 3.02 -0.12; Ir -1.35 -2.17 -2.25; Ir 1.35 -2.17 -2.25; Ir 2.71 0.17 -2.24; Ir -2.71 0.17 -2.24; Ir -1.36 2.54 -2.25; Ir 1.36 2.54 -2.25; Cu -1.45 -3.77 -0.18; Cu 1.45 -3.77 -0.18"}, "end of the exchange": {"energy_over_the_lowest_site_eV": -1.66, "nearest_neighbours_A": "1 Ir at 2.51, 2 Ir at 2.52, 1 Cu at 2.53, 2 Cu at 2.72, 2 Cu at 2.74, 2 Cu at 2.81", "height_over_the_clean_slab's_outermost_atom_A": -0.04, "most_displaced_atom_of_the_slab": "Cu, by 2.50 Å, with its neighbours 2 Cu at 2.35, 1 W at 2.53 Å", "place": "in the place of the atom that it pushed out", "adatom's_Bader_charge_e": 0.86, "adatom's_Hirshfeld_moment_muB": 0.0, "change_in_the_work_function_eV": -0.25, "atoms_around_the_adatom_A": "W 0.00 0.00 0.00; Ir -1.36 -0.79 -1.96; Ir 1.36 -0.80 -1.97; Ir -0.01 1.57 -1.97; Cu -1.54 -0.89 1.79; Cu 2.72 0.01 0.08; Cu 1.37 2.35 0.08; Cu -1.38 2.37 0.09; Cu 1.36 -2.37 0.09; Cu -2.81 0.09 0.08; Cu -1.32 -2.48 0.08; Ir 2.72 1.57 -2.04; Ir -2.72 1.57 -2.04; Ir 0.00 -3.14 -2.04"}, "other site 1": {"energy_over_the_lowest_site_eV": 1.762, "place": "an fcc hollow (above no atom of the second layer)", "nearest_neighbours_A": "3 Cu at 2.42", "height_over_the_clean_slab's_outermost_atom_A": 1.68, "most_displaced_atom_of_the_slab": "Cu, by 0.20 Å", "adatom's_Bader_charge_e": 0.33, "adatom's_Hirshfeld_moment_muB": 3.1, "cell's_moment_muB": 3.02, "change_in_the_work_function_eV": -0.44, "atoms_around_the_adatom_A": "W 0.00 0.00 0.00; Cu -1.53 -0.88 -1.66; Cu 1.53 -0.88 -1.66; Cu 0.00 1.77 -1.66; Cu 0.00 -3.05 -1.64; Cu 2.64 1.52 -1.64; Cu -2.64 1.52 -1.64; Ir 0.00 -1.55 -3.75; Ir 1.34 0.78 -3.75; Ir -1.34 0.78 -3.75"}}, "in_the_other_searches": {"RPBE": {"lowest site": {"nearest_neighbours_A": "1 Ir at 2.31, 3 Cu at 2.38", "size_of_the_adatom's_moment_muB": 0.0}, "saddle of the easiest hop": {"place": "0.4 Å from an hcp hollow (above an atom of the second layer)", "nearest_neighbours_A": "2 Cu at 2.42, 1 Cu at 2.56", "size_of_the_adatom's_moment_muB": 2.84}}}, "clean_surface": {"work_function_eV": {"r²SCAN+rVV10": 4.92, "PBEsol": 4.92, "RPBE": 4.61}, "top_layer's_d_band_centre_from_the_Fermi_level_eV": {"r²SCAN+rVV10": {"Cu": -2.29}}}, "free_atom": {"moment_muB": {"r²SCAN+rVV10": 6.0, "PBEsol": 6.0, "RPBE": 6.0}, "note": "Each is that method's lowest state, while the real atom has 4 unpaired electrons (by ASE's table)."}, "notes_on_the_results": {"doubts": ["The search met a structure in which the atom has gone beneath the surface, or displaced or reacted with its atoms, and which is 1.66 eV lower in r²SCAN+rVV10 and 2.01 eV lower in RPBE. So any barriers are those of a metastable adatom. In r²SCAN+rVV10 that structure is the exchange's end.", "In r²SCAN+rVV10 and RPBE a path between sites that is lower than the hop leads down into a rearranged structure, on the corrected potential. It wasn't counted as a hop, so the atom may well sink or react before it hops, and no rates are given.", "The separate search in RPBE gave a lower barrier for hopping in the easiest direction. Its saddle isn't quite r²SCAN+rVV10's, so the difference may be a missed path's, and not the functional's.", "At the lowest site the atom lies at least partly within the top layer, so it is no ordinary adatom, and a hop's barrier includes its climb out."]}, "run_times": ["r²SCAN+rVV10 relaxation of a bulk metal in the DFT code (1 atoms): 12 s on 8 vCPUs (AMD EPYC).", "r²SCAN+rVV10 relaxation of a clean slab (64 atoms): 530 s on 16 vCPUs (AMD EPYC).", "search for sites and paths on the learned potential PET-MAD-S v1.6.0 (65 atoms): 206 s on 8 vCPUs (Intel Xeon).", "r²SCAN+rVV10 single points that steer the search in the DFT code, 4 runs (65 atoms): 21 to 27 s each on one H100.", "search for sites and paths on the learned potential PET-MAD-S v1.6.0, corrected to the DFT points so far, 7 runs (65 atoms): 204 to 547 s each on 8 vCPUs (AMD EPYC, Intel Xeon).", "r²SCAN+rVV10 points that settle a minimum, and its search for lower states, in the DFT code, 3 runs (65 atoms): 60 to 61 s each on one H100.", "r²SCAN+rVV10 points that settle a saddle, and its search for lower states, in the DFT code, 2 runs (65 atoms): 87 to 117 s each on one H100.", "r²SCAN+rVV10 single point of a clean slab, with the search for lower states, in the DFT code (64 atoms): 951 s on 16 vCPUs (AMD EPYC).", "r²SCAN+rVV10 states of a free atom in the DFT code (1 atoms): 43 s on 8 vCPUs (AMD EPYC).", "r²SCAN+rVV10 single points for the adatom's vibrations in the DFT code, 2 runs (65 atoms): 27 to 59 s each on one H100.", "PBEsol relaxation of a bulk metal in the DFT code (1 atoms): 8 s on 8 vCPUs (AMD EPYC).", "PBEsol relaxation of a clean slab, 2 runs (64 atoms): 14 to 186 s each on 16 vCPUs (AMD EPYC).", "PBEsol single point of a clean slab, with the search for lower states, in the DFT code (64 atoms): 286 s on 16 vCPUs (Intel Xeon).", "PBEsol states of a free atom in the DFT code (1 atoms): 13 s on 8 vCPUs (AMD EPYC).", "PBEsol points that settle a minimum, and its search for lower states, in the DFT code (65 atoms): 35 s on one H100.", "PBEsol points that settle a saddle, and its search for lower states, in the DFT code, 2 runs (65 atoms): 43 to 48 s each on one H100.", "RPBE relaxation of a bulk metal in the DFT code (1 atoms): 9 s on 8 vCPUs (AMD EPYC).", "RPBE relaxation of a clean slab, 2 runs (64 atoms): 20 to 198 s each on 16 vCPUs (AMD EPYC).", "RPBE single point of a clean slab, with the search for lower states, in the DFT code (64 atoms): 302 s on 16 vCPUs (AMD EPYC).", "RPBE states of a free atom in the DFT code (1 atoms): 13 s on 8 vCPUs (AMD EPYC).", "RPBE points that settle a minimum, and its search for lower states, in the DFT code, 2 runs (65 atoms): 33 to 48 s each on one H100.", "RPBE points that settle a saddle, and its search for lower states, in the DFT code, 3 runs (65 atoms): 51 to 75 s each on one H100.", "RPBE single points that steer the search in the DFT code, 3 runs (65 atoms): 12 to 21 s each on one H100.", "r²SCAN+rVV10 relaxation of a clean slab (64 atoms): 12 s on one H100.", "r²SCAN+rVV10 single point of a clean slab, with the search for lower states, in the DFT code (64 atoms): 44 s on one H100.", "PBEsol relaxation of a clean slab (64 atoms): 16 s on one H100.", "PBEsol single point of a clean slab, with the search for lower states, in the DFT code (64 atoms): 20 s on one H100.", "RPBE relaxation of a clean slab (64 atoms): 15 s on one H100.", "RPBE single point of a clean slab, with the search for lower states, in the DFT code (64 atoms): 25 s on one H100."]}